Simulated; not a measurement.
{"formula": "La2Sn3", "space_group": "P4/mbm", "property": "optical response and colour of a metal", "method": {"name": "r²SCAN", "program": "dft", "known_error": "In our tests on 21 metals, its reflectance near 633 nm missed the measured one by 4 percentage points in the median, but by 19 to 28 in copper, TiN and AuAl₂, and in an earlier test by 38 in VN."}, "notes": ["The spectrum is that of independent particles, without local fields or spin–orbit coupling. The free electrons' damping isn't calculated, but taken as 0.1 eV. The transitions between bands are smeared by 0.1 eV, and their lifetimes, which would smooth peaks and dips, are left out.", "A reflectance is a flat surface's at normal incidence, and the colour is that of its mirror reflection in daylight. They and ε are means over polarisations. The film is free-standing and has that mean ε, and the sunlight is AM1.5G. The sphere is far smaller than the wavelength, and a value for a range is a mean over photon energy.", "r²SCAN misplaces the f levels of La, so the transitions from or to them are unreliable.", "The lowest plasmon is taken as the first energy at which ε₁ rises through zero with an ε₂ under 2, or under 5 if that zero is sharp. The strongest peak of energy loss can lie far higher. Over 8 eV ε₁ often grazes zero, so the plasmon can be many eV wide, and another zero could have counted. Its energy hasn't been tested against measurement."], "caution": "The crystal's structure or ground state is in some doubt; see the notes after the results.", "values": {"unscreened_plasma_energy_of_free_electrons_eV": 2.91, "least_unscreened_plasma_energy_over_polarisations_eV": 2.66, "polarisation_of_plasmon_and_onset": "across c", "lowest_plasmon_eV": 12.39, "interband_onset_eV": null, "reflectance_percent": {"450 nm": 53, "550 nm": 52, "633 nm": 53, "650 nm": 53}, "permittivity_at_633_nm": {"ε1": -0.64, "ε2": 20}, "interband_ε2": {"0.5 eV": 49, "0.75 eV": 38, "1 eV": 39, "1.25 eV": 38, "1.5 eV": 25, "2 eV": 20, "3 eV": 14, "5 eV": 7.1}, "plasmonic_quality_−ε1/ε2_at_633_nm": 0.03, "colour_CIELAB": {"L*": 77, "a*": 2, "b*": 0, "C*": 2}, "sunlight_absorbed_by_an_opaque_piece_percent": 43, "daylight_through_a_10_nm_film_percent": 24, "width_of_hyperbolic_range_eV": 0.0, "absorption_of_a_small_sphere_in_water_um2_per_um3": {"400 to 700 nm": 14, "700 to 1350 nm": 5.7}, "mean_interband_ε2_from_800_to_2500_nm": 37}, "structure": {"cell": {"a": 8.089, "c": 4.709}, "sites": [["La", "4g", 0.1782, 0.6782, 0], ["Sn", "2b", 0, 0, 0.5], ["Sn", "4h", 0.3744, 0.8744, 0.5]], "relaxed_in": "r²SCAN", "starting_structure": "a calculated one from the Alexandria database"}, "ground_state": {"method": "r²SCAN", "program": "dft", "energy_above_hull_meV_per_atom": 45, "magnetic_order": "none"}, "notes_on_the_results": {"notes": ["The free electrons' plasma energy is 2.91 eV (3.0 across c and 2.7 along c). The plasmon is given for light polarised across c, where the crystal conducts best. That polarisation's ε₁ first rises through zero at 0.45 eV, but with an ε₂ of 44 that is too damped to count as a plasmon. The lowest zero that is sharp, or has little loss, is the plasmon at 12.39 eV.", "For light polarised across c, the ε₂ of the transitions between bands is already over 1 at 0.3 eV, the lowest energy that is looked at, so no onset is given. A clear window, in which it stays under 1 just above the plasmon, is looked for only where the plasmon lies under 5 eV.", "At 633 nm, by axis, ε is −3.7 + 25i across c and 5.5 + 12i along c. Depending on the polarisation, it reflects 60% across c and 40% along c, a contrast of 20 points.", "The absorption of a small sphere of it in water has no strong, clear peak between 0.5 and 5 eV, but rises to 74 μm² per μm³ by 5 eV. The sphere's plasmon needs ε₁ near −3.5 and a small ε₂.", "From 1.44 eV to 4.18 eV, ε₁ is negative for one polarisation and positive for another, and that is the widest of several such stretches. But to count as hyperbolic it has to be larger in size than ε₂ in both, and no such range is 0.05 eV wide. Within that stretch it comes nearest at 2.72 eV, where ε is −5.8 + 18i across c and 4.1 + 13i along c.", "The remaining notes are on the crystal's structure and ground state.", "The crystal lies 45 meV per atom above another structure of this formula, one from the Materials Project in space group P-1."]}, "run_times": {"this_property": ["r²SCAN single point with independent-particle optics (10 atoms, 192 k-points, 96-point k-mesh for the optics, 197 bands, k·p interpolation between the k-points): 87 s on 4 vCPUs (AMD EPYC)."]}}